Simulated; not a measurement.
{"formula": "Y2CuZn3Ga4", "space_group": "P-4m2", "property": "optical response and colour of a metal", "method": {"name": "r²SCAN", "program": "dft", "known_error": "In our tests on 21 metals, its reflectance near 633 nm missed the measured one by 4 percentage points in the median, but by 19 to 28 in copper, TiN and AuAl₂, and in an earlier test by 38 in VN."}, "notes": ["The spectrum is that of independent particles, without local fields or spin–orbit coupling. The free electrons' damping isn't calculated, but taken as 0.1 eV. The transitions between bands are smeared by 0.1 eV, and their lifetimes, which would smooth peaks and dips, are left out.", "A reflectance is a flat surface's at normal incidence, and the colour is that of its mirror reflection in daylight. They and ε are means over polarisations. The film is free-standing and has that mean ε, and the sunlight is AM1.5G. The sphere is far smaller than the wavelength, and a value for a range is a mean over photon energy.", "The lowest plasmon is taken as the first energy at which ε₁ rises through zero with an ε₂ under 2, or under 5 if that zero is sharp. The strongest peak of energy loss can lie far higher. Over 8 eV ε₁ often grazes zero, so the plasmon can be many eV wide, and another zero could have counted. Its energy hasn't been tested against measurement."], "structure": {"cell": {"a": 4.093, "c": 10.535}, "sites": [["Y", "2g", 0, 0.5, 0.2433], ["Cu", "1a", 0, 0, 0], ["Zn", "1b", 0.5, 0.5, 0], ["Zn", "2g", 0, 0.5, 0.642], ["Ga", "1c", 0.5, 0.5, 0.5], ["Ga", "1d", 0, 0, 0.5], ["Ga", "2g", 0, 0.5, 0.8695]], "relaxed_in": "r²SCAN", "starting_structure": "a calculated one from the Alexandria database"}, "values": {"unscreened_plasma_energy_of_free_electrons_eV": 5.29, "least_unscreened_plasma_energy_over_polarisations_eV": 5.03, "polarisation_of_plasmon_and_onset": "none, as they are those of the mean ε", "lowest_plasmon_eV": 13.93, "interband_onset_eV": null, "reflectance_percent": {"450 nm": 54, "550 nm": 56, "633 nm": 56, "650 nm": 56}, "permittivity_at_633_nm": {"ε1": -1.2, "ε2": 22}, "interband_ε2": {"0.5 eV": 49, "0.75 eV": 36, "1 eV": 28, "1.25 eV": 23, "1.5 eV": 24, "2 eV": 22, "3 eV": 17, "5 eV": 8.5}, "plasmonic_quality_−ε1/ε2_at_633_nm": 0.05, "colour_CIELAB": {"L*": 80, "a*": -1, "b*": 2, "C*": 2}, "sunlight_absorbed_by_an_opaque_piece_percent": 39, "daylight_through_a_10_nm_film_percent": 21, "width_of_hyperbolic_range_eV": 0.0, "absorption_of_a_small_sphere_in_water_um2_per_um3": {"400 to 700 nm": 14, "700 to 1350 nm": 5.5}, "mean_interband_ε2_from_800_to_2500_nm": 30}, "ground_state": {"method": "r²SCAN", "program": "dft", "energy_above_hull_meV_per_atom": 31, "magnetic_order": "none"}, "notes_on_the_results": {"notes": ["The free electrons' plasma energy is 5.29 eV (5.4 across c and 5.0 along c). With the transitions between bands, the lowest plasmon lies at 13.93 eV, where the mean ε₁ rises through zero and ε₂, with the free electrons' part, is 0.36.", "The mean ε₂ of the transitions between bands is already over 1 at 0.3 eV, the lowest energy that is looked at, so no onset is given. A clear window, in which it stays under 1 just above the plasmon, is looked for only where the plasmon lies under 5 eV.", "At 633 nm, depending on the polarisation, it reflects 58% across c and 54% along c, a contrast of 4 points.", "The absorption of a small sphere of it in water has no strong, clear peak between 0.5 and 5 eV, but rises to 59 μm² per μm³ by 5 eV. The sphere's plasmon needs ε₁ near −3.5 and a small ε₂."]}, "run_times": {"this_property": ["r²SCAN single point with independent-particle optics (10 atoms, 324 k-points, 162-point k-mesh for the optics, 129 bands, k·p interpolation between the k-points): 88 s on 4 vCPUs (AMD EPYC)."]}}